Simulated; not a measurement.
{"material": "NbZn₃ on 3C-SiC(001)", "family": "contacts to silicon carbide", "design": {"semiconductor": "3C-SiC", "face": "(001)", "contact": "NbZn3"}, "name": "NbZn₃ on 3C-SiC(001)", "semiconductor": "3C-SiC", "semiconductor_face": "(001)", "contact": "NbZn3", "contact_structure": "relaxed from COD 2310977", "contact_space_group": "Pm-3m", "spin": "none, so any magnetic order is left out", "terminating_element": null, "segregated_element": null, "method": "Periodic cells of alternating semiconductor and contact, each with two interfaces and its own orientation of the contact, which takes the strain. The learned potential PET-MAD chose each cell's endings and arrangement. Our DFT code then relaxed all but the semiconductor's middle in r²SCAN (PAW, 480 eV). A barrier joins r²SCAN's Fermi level to the bulk's HSE06 band edges through the electrostatic potential in that middle, with spin–orbit coupling in the valence edge. It and the interface energy are means of the cell's two interfaces. The interface energy is against the bulk semiconductor and the strained contact, whose strain energy is the learned potential's, at the chemical potentials given, which are in the middle of any range that is left free, and against the pure element for any added atoms. That with no reservoir has each cell at the potentials that favour it least, of those that the two crystals allow. A relaxation has settled once its forces are under 0.12 eV/Å and the next step promises under 0.03 eV, or once they are under 0.35 eV/Å and two steps have gained under 0.03 eV.", "check_against_measurements": {"summary": "This method failed its comparison with measurements on such contacts. Against 8 published barriers of cleanly laid or reacted contacts on bare 6H-SiC, it was 0.39 eV off (root mean square), and 0.18 eV too high on average. Seven more, on oxygen-covered 3C-SiC, were 0.71 eV too low. Over all 15, the difference between two contacts was 0.51 eV off, which is worse than the 0.41 eV of predicting none, and had the right sign in only 12 of 23 pairs that differ by 0.2 eV or more. Most compounds, and interface energies, are unchecked. The calculated gaps are 0.11 to 0.14 eV under the measured ones in Hara's thesis (Kyoto University). So these values are this method's, and aren't known to be a real contact's.", "properties": {}}, "notes": ["with one cell, the barrier is that of the arrangement found, and another search could give a different one", "every interface is clean and at 0 K; the search lets the outer 3 to 4 Å of each crystal mix, which for a reactive metal can take up most or all of the contact, as that may be only 11 Å thick", "the search is short and can miss the lowest arrangement, and the barriers have no image lowering or band bending", "the k-mesh is shifted to leave out the zone's centre, so states at a band's very edge aren't sampled; a negative barrier means that the Fermi level lies in the band, and its size is rough", "VASP supplied the band edges' small steps from the k-mesh to the true extrema, and the spin–orbit shift"], "electron_barrier_eV": 0.52, "hole_barrier_eV": 1.7, "hse06_band_gap_eV": 2.22, "interface_energy_J_per_m2": 2.31, "interface_energy_with_no_reservoir_J_per_m2": 2.79, "values_are": "means over the cells", "cells_without_a_result": 0, "barrier_standard_error_eV": 0.27, "barrier_standard_error_is": "from the 0.27 eV by which such a contact's cells usually scatter", "chemical_potentials_against_the_elements_eV": {"Si": -0.36, "C": -0.36, "Nb": -0.41, "Zn": -0.14}, "cells": [{"contact_face": "(100)", "contact_strains_percent": [-0.2, -0.2], "area_angstrom2": 75.8, "formula": "C72Nb15Si81Zn55", "electron_barrier_eV": 0.52, "hole_barrier_eV": 1.7, "interface_energy_J_per_m2": 2.31, "rough_electron_barriers_at_the_semiconductors_upper_and_lower_faces_from_the_field_in_its_middle_eV": [0.45, 0.59], "k_mesh": [4, 4, 1], "largest_force_eV_per_angstrom": 0.08, "relaxation_settled": true, "thickest_mixed_layer_angstrom": 0.0, "contact_atoms": 70, "contact_atoms_over_3.6_angstrom_from_the_semiconductors": 49, "structure_from_the_learned_potential": {"lattice_angstrom": [[6.157, 6.157, 0.0], [-6.157, 6.157, 0.0], [-0.109, -2.984, 35.864]], "species": ["Nb", "Nb", "Nb", "Nb", "Nb", "Zn", "Zn", "Zn", "Zn", "Zn", "Zn", "Zn", "Zn", "Zn", "Zn", "Zn", "Zn", "Zn", "Zn", "Zn", "Si", "Si", "Si", "Si", "Si", "Si", "Si", "Si", "C", "C", "C", "C", "C", "C", "C", "C", "Si", "Si", "Si", "Si", "Si", "Si", "Si", "Si", "C", "C", "C", "C", "C", "C", "C", "C", "Si", "Si", "Si", "Si", "Si", "Si", "Si", "Si", "C", "C", "C", "C", "C", "C", "C", "C", "Si", "Si", "Si", "Si", "Si", "Si", "Si", "Si", "C", "C", "C", "C", "C", "C", "C", "C", "Si", "Si", "Si", "Si", "Si", "Si", "Si", "Si", "C", "C", "C", "C", "C", "C", "C", "C", "Si", "Si", "Si", "Si", "Si", "Si", "Si", "Si", "C", "C", "C", "C", "C", "C", "C", "C", "Si", "Si", "Si", "Si", "Si", "Si", "Si", "Si", "C", "C", "C", "C", "C", "C", "C", "C", "Si", "Si", "Si", "Si", "Si", "Si", "Si", "Si", "C", "C", "C", "C", "C", "C", "C", "C", "Si", "Si", "Si", "Si", "Si", "Si", "Si", "Si", "C", "C", "C", "C", "C", "C", "C", "C", "Si", "Si", "Si", "Si", "Si", "Si", "Si", "Si", "Si", "Zn", "Zn", "Zn", "Zn", "Zn", "Zn", "Zn", "Zn", "Zn", "Zn", "Nb", "Zn", "Zn", "Zn", "Zn", "Nb", "Nb", "Zn", "Nb", "Nb", "Zn", "Zn", "Zn", "Zn", "Zn", "Zn", "Zn", "Zn", "Zn", "Zn", "Zn", "Zn", "Zn", "Zn", "Zn", "Nb", "Nb", "Nb", "Nb", "Nb", "Zn", "Zn", "Zn", "Zn", "Zn", "Zn", "Zn", "Zn", "Zn", "Zn"], "cartesian_positions_angstrom": [[-0.518, 5.741, -14.584], [0.71, 9.375, -14.565], [3.158, 4.455, -14.557], [-4.242, 6.932, -14.556], [-1.749, 2.025, -14.537], [-2.993, 4.478, -14.517], [5.637, 5.7, -14.498], [-1.762, 8.187, -14.5], [1.949, 6.911, -14.475], [0.692, 3.248, -14.446], [-4.796, 5.037, -12.608], [-1.236, 3.986, -12.593], [-2.336, 6.418, -12.582], [1.222, 5.022, -12.567], [3.815, 6.288, -12.561], [-1.05, 10.126, -12.554], [2.557, 8.6, -12.497], [-3.556, 8.706, -12.495], [0.054, 7.603, -12.46], [0.076, 1.46, -12.434], [-1.428, 7.672, -10.384], [-1.425, 1.476, -10.36], [1.419, 7.719, -10.35], [1.446, 1.606, -10.34], [-1.877, 4.587, -10.322], [-4.302, 4.652, -10.314], [4.284, 4.613, -10.302], [1.876, 4.648, -10.295], [-1.566, 3.036, -9.28], [-1.524, 6.143, -9.274], [-4.594, 6.202, -9.27], [-1.558, 9.206, -9.266], [1.517, 9.256, -9.265], [1.561, 6.194, -9.247], [1.522, 3.107, -9.23], [4.635, 6.144, -9.227], [-0.014, 9.247, -8.188], [0.008, 6.151, -8.188], [-0.02, 3.089, -8.185], [-6.138, 6.156, -8.179], [3.062, 9.218, -8.174], [-3.062, 6.178, -8.172], [-3.085, 9.222, -8.158], [3.089, 6.179, -8.151], [-3.079, 4.62, -7.096], [-0.003, 7.698, -7.096], [-0.0, 1.545, -7.092], [-0.008, 4.621, -7.086], [0.002, 10.778, -7.087], [3.08, 4.62, -7.082], [-3.077, 7.697, -7.066], [3.077, 7.704, -7.063], [-4.617, 4.618, -5.994], [-1.543, 4.621, -5.992], [1.535, 4.617, -5.992], [-1.536, 10.779, -5.99], [1.532, 7.698, -5.989], [1.536, 1.54, -5.989], [-1.535, 7.7, -5.989], [-1.535, 1.544, -5.987], [-1.538, 3.082, -4.9], [-1.539, 6.159, -4.901], [-4.619, 6.157, -4.902], [1.538, 3.078, -4.901], [1.536, 6.157, -4.902], [1.538, 9.237, -4.901], [-1.537, 9.239, -4.901], [4.618, 6.16, -4.9], [0.0, 0.0, -3.81], [0.0, 3.079, -3.81], [-3.079, 3.079, -3.81], [-3.079, 6.157, -3.81], [3.079, 3.079, -3.81], [3.079, 6.157, -3.81], [0.0, 6.157, -3.81], [0.0, 9.236, -3.81], [0.0, 1.539, -2.721], [0.0, 4.618, -2.721], [-3.079, 4.618, -2.721], [-3.079, 7.696, -2.721], [3.079, 4.618, -2.721], [3.079, 7.696, -2.721], [0.0, 7.696, -2.721], [0.0, 10.775, -2.721], [1.539, 10.775, -1.633], [1.539, 1.539, -1.633], [4.618, 7.696, -1.633], [-1.539, 4.618, -1.633], [-1.539, 7.696, -1.633], [4.618, 4.618, -1.633], [1.539, 4.618, -1.633], [1.539, 7.696, -1.633], [-4.618, 6.157, -0.544], [1.539, 3.079, -0.544], [-1.539, 3.079, -0.544], [-1.539, 6.157, -0.544], [-1.539, 9.236, -0.544], [4.618, 6.157, -0.544], [1.539, 6.157, -0.544], [1.539, 9.236, -0.544], [-3.079, 3.079, 0.544], [-3.079, 6.157, 0.544], [0.0, 0.0, 0.544], [0.0, 3.079, 0.544], [0.0, 6.157, 0.544], [0.0, 9.236, 0.544], [3.079, 3.079, 0.544], [3.079, 6.157, 0.544], [-3.079, 4.618, 1.633], [-3.079, 7.696, 1.633], [0.0, 1.539, 1.633], [0.0, 4.618, 1.633], [0.0, 7.696, 1.633], [0.0, 10.775, 1.633], [3.079, 4.618, 1.633], [3.079, 7.696, 1.633], [4.618, 7.696, 2.721], [-1.539, 4.618, 2.721], [-4.618, 4.618, 2.721], [1.539, 1.539, 2.721], [1.539, 4.618, 2.721], [1.539, 7.696, 2.721], [-1.539, 7.696, 2.721], [4.618, 4.618, 2.721], [-1.539, 3.079, 3.81], [-1.539, 6.157, 3.81], [-4.618, 6.157, 3.81], [1.539, 3.079, 3.81], [1.539, 6.157, 3.81], [1.539, 9.236, 3.81], [-1.539, 9.236, 3.81], [4.618, 6.157, 3.81], [-0.001, 0.004, 4.896], [-0.001, 3.068, 4.894], [-3.081, 3.066, 4.902], [-3.078, 6.156, 4.899], [3.079, 3.075, 4.9], [3.081, 6.165, 4.902], [0.002, 6.163, 4.894], [0.001, 9.228, 4.896], [0.0, 4.615, 5.961], [-0.001, 10.772, 5.969], [-3.085, 4.607, 5.981], [3.084, 4.625, 5.983], [-3.078, 7.694, 6.004], [-0.014, 1.536, 6.007], [0.014, 7.696, 6.007], [3.078, 7.694, 6.026], [-1.53, 4.59, 7.039], [1.531, 4.638, 7.043], [1.521, 10.772, 7.058], [-1.523, 10.769, 7.06], [-1.528, 7.688, 7.088], [1.53, 1.54, 7.088], [4.615, 7.68, 7.13], [1.543, 7.704, 7.132], [-1.549, 6.119, 8.117], [1.551, 3.108, 8.119], [-4.668, 6.154, 8.151], [-1.49, 9.23, 8.156], [-1.51, 3.075, 8.196], [1.558, 9.263, 8.201], [1.509, 6.154, 8.201], [4.601, 6.122, 8.203], [-3.105, 5.887, 9.139], [3.106, 3.334, 9.15], [0.065, 3.296, 9.239], [-0.066, 5.921, 9.242], [-3.04, 3.374, 9.27], [3.043, 5.844, 9.272], [0.023, 9.418, 9.302], [-0.019, 12.124, 9.307], [-3.106, 7.669, 10.737], [0.814, 2.116, 11.404], [-0.014, 10.736, 11.482], [-0.004, 4.572, 11.486], [1.176, 8.381, 11.495], [-0.896, 7.004, 11.45], [4.904, 6.912, 11.519], [-2.522, 3.106, 11.614], [-3.757, 5.469, 11.623], [2.479, 6.036, 11.623], [-2.421, 9.829, 11.639], [-3.106, 7.647, 13.34], [1.817, 3.956, 13.46], [-1.855, 5.18, 13.459], [-5.571, 6.435, 13.532], [-0.63, 8.857, 13.541], [-0.666, 2.716, 13.568], [0.624, 6.422, 13.574], [3.058, 7.65, 13.614], [1.802, 10.111, 13.627], [4.31, 5.186, 13.634], [1.239, 2.114, 15.457], [-0.019, 10.727, 15.529], [-1.281, 7.028, 15.46], [-2.47, 3.367, 15.516], [2.431, 5.774, 15.518], [-0.019, 4.566, 15.49], [4.914, 7.039, 15.525], [-2.496, 9.447, 15.472], [-3.697, 5.842, 15.47], [1.208, 8.255, 15.524], [1.829, 3.946, 17.432], [-5.56, 6.421, 17.431], [-0.64, 8.872, 17.435], [-1.869, 5.19, 17.434], [3.06, 7.647, 17.441], [-0.623, 2.726, 17.44], [4.284, 5.169, 17.432], [-3.101, 7.646, 17.463], [1.827, 10.124, 17.434], [0.582, 6.411, 17.435], [1.217, 2.106, 19.382], [-0.026, 10.731, 19.382], [-1.251, 7.032, 19.385], [-2.487, 3.339, 19.372], [2.455, 5.803, 19.376], [-0.009, 4.574, 19.369], [4.917, 7.029, 19.375], [-2.477, 9.495, 19.393], [-3.724, 5.791, 19.387], [1.209, 8.258, 19.371]]}, "structure_relaxed_in_r2scan": {"lattice_angstrom": [[6.157, 6.157, 0.0], [-6.157, 6.157, 0.0], [-0.114, -2.989, 35.833]], "species": ["Nb", "Nb", "Nb", "Nb", "Nb", "Zn", "Zn", "Zn", "Zn", "Zn", "Zn", "Zn", "Zn", "Zn", "Zn", "Zn", "Zn", "Zn", "Zn", "Zn", "Si", "Si", "Si", "Si", "Si", "Si", "Si", "Si", "C", "C", "C", "C", "C", "C", "C", "C", "Si", "Si", "Si", "Si", "Si", "Si", "Si", "Si", "C", "C", "C", "C", "C", "C", "C", "C", "Si", "Si", "Si", "Si", "Si", "Si", "Si", "Si", "C", "C", "C", "C", "C", "C", "C", "C", "Si", "Si", "Si", "Si", "Si", "Si", "Si", "Si", "C", "C", "C", "C", "C", "C", "C", "C", "Si", "Si", "Si", "Si", "Si", "Si", "Si", "Si", "C", "C", "C", "C", "C", "C", "C", "C", "Si", "Si", "Si", "Si", "Si", "Si", "Si", "Si", "C", "C", "C", "C", "C", "C", "C", "C", "Si", "Si", "Si", "Si", "Si", "Si", "Si", "Si", "C", "C", "C", "C", "C", "C", "C", "C", "Si", "Si", "Si", "Si", "Si", "Si", "Si", "Si", "C", "C", "C", "C", "C", "C", "C", "C", "Si", "Si", "Si", "Si", "Si", "Si", "Si", "Si", "C", "C", "C", "C", "C", "C", "C", "C", "Si", "Si", "Si", "Si", "Si", "Si", "Si", "Si", "Si", "Zn", "Zn", "Zn", "Zn", "Zn", "Zn", "Zn", "Zn", "Zn", "Zn", "Nb", "Zn", "Zn", "Zn", "Zn", "Nb", "Nb", "Zn", "Nb", "Nb", "Zn", "Zn", "Zn", "Zn", "Zn", "Zn", "Zn", "Zn", "Zn", "Zn", "Zn", "Zn", "Zn", "Zn", "Zn", "Nb", "Nb", "Nb", "Nb", "Nb", "Zn", "Zn", "Zn", "Zn", "Zn", "Zn", "Zn", "Zn", "Zn", "Zn"], "cartesian_positions_angstrom": [[-0.519, 5.756, -14.571], [0.734, 9.365, -14.533], [3.176, 4.46, -14.504], [-4.261, 6.941, -14.51], [-1.721, 2.019, -14.474], [-2.982, 4.481, -14.502], [5.644, 5.695, -14.455], [-1.761, 8.193, -14.507], [1.963, 6.909, -14.472], [0.698, 3.262, -14.431], [-4.816, 5.028, -12.6], [-1.188, 4.02, -12.57], [-2.346, 6.416, -12.583], [1.234, 5.037, -12.584], [3.827, 6.272, -12.502], [-1.039, 10.081, -12.543], [2.546, 8.588, -12.46], [-3.531, 8.721, -12.464], [0.051, 7.571, -12.455], [0.097, 1.471, -12.39], [-1.408, 7.69, -10.377], [-1.436, 1.475, -10.368], [1.396, 7.709, -10.337], [1.461, 1.605, -10.338], [-1.863, 4.563, -10.329], [-4.306, 4.654, -10.3], [4.273, 4.608, -10.296], [1.868, 4.642, -10.3], [-1.564, 3.016, -9.275], [-1.524, 6.142, -9.288], [-4.597, 6.213, -9.269], [-1.548, 9.209, -9.25], [1.51, 9.251, -9.263], [1.55, 6.188, -9.238], [1.529, 3.1, -9.229], [4.627, 6.146, -9.232], [-0.015, 9.25, -8.175], [0.004, 6.146, -8.185], [-0.017, 3.083, -8.178], [-6.145, 6.158, -8.175], [3.06, 9.206, -8.173], [-3.057, 6.182, -8.177], [-3.083, 9.217, -8.151], [3.082, 6.18, -8.148], [-3.078, 4.617, -7.104], [-0.005, 7.696, -7.09], [-0.0, 1.542, -7.085], [-0.01, 4.616, -7.084], [0.003, 10.782, -7.081], [3.079, 4.618, -7.082], [-3.073, 7.693, -7.059], [3.072, 7.7, -7.054], [-4.614, 4.617, -5.997], [-1.544, 4.619, -5.996], [1.536, 4.615, -5.993], [-1.539, 10.78, -5.99], [1.528, 7.694, -5.987], [1.536, 1.538, -5.988], [-1.532, 7.698, -5.986], [-1.536, 1.543, -5.986], [-1.539, 3.083, -4.899], [-1.54, 6.156, -4.899], [-4.618, 6.154, -4.901], [1.538, 3.078, -4.9], [1.535, 6.154, -4.899], [1.538, 9.237, -4.9], [-1.537, 9.239, -4.899], [4.618, 6.16, -4.898], [0.0, 0.0, -3.81], [0.0, 3.079, -3.81], [-3.079, 3.079, -3.81], [-3.079, 6.157, -3.81], [3.079, 3.079, -3.81], [3.079, 6.157, -3.81], [0.0, 6.157, -3.81], [0.0, 9.236, -3.81], [0.0, 1.539, -2.721], [0.0, 4.618, -2.721], [-3.079, 4.618, -2.721], [-3.079, 7.696, -2.721], [3.079, 4.618, -2.721], [3.079, 7.696, -2.721], [0.0, 7.696, -2.721], [0.0, 10.775, -2.721], [1.539, 10.775, -1.633], [1.539, 1.539, -1.633], [4.618, 7.696, -1.633], [-1.539, 4.618, -1.633], [-1.539, 7.696, -1.633], [4.618, 4.618, -1.633], [1.539, 4.618, -1.633], [1.539, 7.696, -1.633], [-4.618, 6.157, -0.544], [1.539, 3.079, -0.544], [-1.539, 3.079, -0.544], [-1.539, 6.157, -0.544], [-1.539, 9.236, -0.544], [4.618, 6.157, -0.544], [1.539, 6.157, -0.544], [1.539, 9.236, -0.544], [-3.079, 3.079, 0.544], [-3.079, 6.157, 0.544], [0.0, 0.0, 0.544], [0.0, 3.079, 0.544], [0.0, 6.157, 0.544], [0.0, 9.236, 0.544], [3.079, 3.079, 0.544], [3.079, 6.157, 0.544], [-3.079, 4.618, 1.633], [-3.079, 7.696, 1.633], [0.0, 1.539, 1.633], [0.0, 4.618, 1.633], [0.0, 7.696, 1.633], [0.0, 10.775, 1.633], [3.079, 4.618, 1.633], [3.079, 7.696, 1.633], [4.618, 7.696, 2.721], [-1.539, 4.618, 2.721], [-4.618, 4.618, 2.721], [1.539, 1.539, 2.721], [1.539, 4.618, 2.721], [1.539, 7.696, 2.721], [-1.539, 7.696, 2.721], [4.618, 4.618, 2.721], [-1.539, 3.079, 3.81], [-1.539, 6.157, 3.81], [-4.618, 6.157, 3.81], [1.539, 3.079, 3.81], [1.539, 6.157, 3.81], [1.539, 9.236, 3.81], [-1.539, 9.236, 3.81], [4.618, 6.157, 3.81], [-0.001, 0.006, 4.898], [-0.002, 3.068, 4.894], [-3.082, 3.066, 4.904], [-3.078, 6.158, 4.899], [3.077, 3.078, 4.9], [3.081, 6.169, 4.904], [0.003, 6.168, 4.894], [0.0, 9.23, 4.898], [0.001, 4.618, 5.951], [-0.002, 10.774, 5.967], [-3.084, 4.605, 5.973], [3.082, 4.631, 5.976], [-3.079, 7.696, 5.997], [-0.014, 1.535, 6.007], [0.013, 7.7, 6.006], [3.078, 7.695, 6.032], [-1.526, 4.595, 7.028], [1.527, 4.641, 7.033], [1.525, 10.771, 7.054], [-1.527, 10.778, 7.057], [-1.532, 7.694, 7.084], [1.53, 1.541, 7.086], [4.616, 7.685, 7.14], [1.538, 7.707, 7.14], [-1.559, 6.119, 8.099], [1.56, 3.115, 8.104], [-4.671, 6.147, 8.141], [-1.49, 9.241, 8.144], [-1.49, 3.093, 8.197], [1.572, 9.269, 8.215], [1.487, 6.145, 8.205], [4.585, 6.124, 8.219], [-3.111, 5.901, 9.133], [3.11, 3.33, 9.144], [0.09, 3.272, 9.251], [-0.097, 5.962, 9.26], [-3.018, 3.379, 9.284], [3.017, 5.853, 9.289], [0.018, 9.448, 9.296], [-0.018, 12.102, 9.306], [-3.112, 7.672, 10.728], [0.8, 2.122, 11.366], [-0.009, 10.732, 11.483], [0.003, 4.575, 11.481], [1.164, 8.386, 11.546], [-0.895, 6.998, 11.418], [4.932, 6.895, 11.584], [-2.541, 3.13, 11.612], [-3.806, 5.541, 11.68], [2.515, 6.005, 11.625], [-2.368, 9.764, 11.676], [-3.097, 7.653, 13.378], [1.821, 3.96, 13.439], [-1.856, 5.176, 13.436], [-5.561, 6.434, 13.584], [-0.628, 8.856, 13.579], [-0.661, 2.726, 13.544], [0.626, 6.411, 13.545], [3.063, 7.646, 13.604], [1.802, 10.091, 13.628], [4.323, 5.188, 13.637], [1.224, 2.113, 15.466], [-0.015, 10.726, 15.528], [-1.263, 7.021, 15.464], [-2.466, 3.351, 15.51], [2.429, 5.783, 15.508], [-0.02, 4.568, 15.484], [4.904, 7.056, 15.521], [-2.513, 9.459, 15.472], [-3.68, 5.831, 15.467], [1.214, 8.238, 15.521], [1.83, 3.952, 17.433], [-5.561, 6.418, 17.43], [-0.635, 8.875, 17.43], [-1.864, 5.182, 17.432], [3.061, 7.647, 17.444], [-0.621, 2.723, 17.453], [4.288, 5.176, 17.419], [-3.094, 7.643, 17.442], [1.828, 10.12, 17.422], [0.588, 6.412, 17.445], [1.232, 2.1, 19.378], [-0.032, 10.724, 19.376], [-1.254, 7.035, 19.384], [-2.507, 3.335, 19.374], [2.475, 5.803, 19.381], [-0.006, 4.577, 19.356], [4.928, 7.018, 19.38], [-2.482, 9.501, 19.394], [-3.722, 5.792, 19.386], [1.195, 8.264, 19.374]]}}], "notes_on_the_results": {"notes": ["the search could add or remove atoms at the chemical potentials given, as if from a reservoir, and the interface energy includes what that gained; had the two crystals been their only source, with pure elements left over, the same cells would give 2.79 J/m², or less if those elements reacted in turn"]}, "run_times": ["structure search with the learned potential PET-MAD (223 atoms): 1,283 s on 16 vCPUs (AMD EPYC).", "r²SCAN relaxation in our DFT code (223 atoms): 394 s on 16 vCPUs (Intel Xeon).", "r²SCAN single point in our DFT code (223 atoms): 3,062 s on 16 vCPUs (Intel Xeon)."]}